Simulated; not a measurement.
{"formula": "Cs2NaVCl6", "space_group": "Fm-3m", "property": "relaxed structure and formation energy", "method": {"name": "r²SCAN+U+rVV10 (U = 1 eV on V)", "program": "dft", "known_error": "On oxides and halides with a U in our tests, it missed measured formation enthalpies by 0.03 eV per atom and volumes by 2% on average. Its competing phases and elements may have used any of our builds. Put on one zero, their energies agreed within 0.13 meV per atom in nine of ten, but about one magnetic run in fifty ended in another state."}, "notes": ["A learned potential took the relaxation's first steps, and DFT finished it. No distortion of lower symmetry was looked for, except any that an order of spins or orbitals brings, so the crystal may be unstable against one.", "The hull is built from a list of measured and predicted phases of these elements, in the same method. Most of those were relaxed by a learned potential and then loosely by DFT, which in a few left the potential's cell as it was.", "The energies of the metals with a U, and of O₂, F₂ and Cl₂, each have a shift that is fitted to measured formation enthalpies.", "The formation energy is relative to bcc Cs, bcc Na, V's fitted energy and Cl₂'s fitted energy.", "Our list of phases has no other structure of this formula, so none was compared.", "In our tests on five chlorides and bromides, the gap in r²SCAN with a U was up to 1.5 eV too narrow.", "r²SCAN+U+rVV10 can choose the wrong magnetic order, or give one to a crystal that really has none."], "caution": "Some of these results are doubtful; see the notes after them.", "values": {"formation_energy_eV_per_atom": -2.023, "energy_above_hull_meV_per_atom": 0, "band_gap_eV": 1.51, "gap_is_direct": false, "least_direct_gap_eV": 1.62, "density_g_per_cm3": 3.4, "volume_Å3_per_atom": 27.0, "magnetic_order": "ferromagnetic", "kind_of_order_is_decided_in_this_method": false, "net_moment_μB_per_formula_unit": 2.0, "dimensions_of_bonding": 3, "is_polar": false, "nearest_neighbours_Å": {"V–Cl": 2.4, "Na–Cl": 2.73, "Cs–Cl": 3.63}, "neighbours": {"Cs": "12 Cl at 3.63 Å [CsCl₁₂ cuboctahedron]", "Na": "6 Cl at 2.73 Å [NaCl₆ octahedron]", "V": "6 Cl at 2.40 Å [VCl₆ octahedron]", "Cl": "1 V at 2.40 Å, 1 Na at 2.73 Å and 4 Cs at 3.63 Å"}, "lowest_mixture_of_other_formulas": [{"formula": "Cs3V2Cl9", "space_group": "P6_3/mmc", "share_of_atoms": 0.467, "formation_energy_eV_per_atom": -1.935, "structure_is_from": "the Materials Project"}, {"formula": "Cs3VCl6", "space_group": "C2/c", "share_of_atoms": 0.333, "formation_energy_eV_per_atom": -2.041, "structure_is_by_analogy": true}, {"formula": "NaCl", "space_group": "Fm-3m", "share_of_atoms": 0.2, "formation_energy_eV_per_atom": -2.091, "structure_is_from": "the Materials Project"}], "energy_above_that_mixture_meV_per_atom": -21}, "measured": ["Measured at an unlisted temperature: a = 10.350 Å (Cao et al., ACS Applied Materials & Interfaces, 2019; COD 4514492). The relaxed volume is 2.6% smaller. In the measured cell, the relaxed fractional coordinates put every atom within 0.03 Å of its measured place.", "Measured: band gap 2.64 eV (optical absorption).", "Measured: volume 27.72 Å³/atom (296 K, diffraction)."], "structure": {"cell": {"a": 10.259}, "sites": [["Cs", "8c", 0.25, 0.25, 0.25], ["Na", "4a", 0, 0, 0], ["V", "4b", 0.5, 0.5, 0.5], ["Cl", "24e", 0.2664, 0, 0]], "relaxed_in": "r²SCAN+U+rVV10 (U = 1 eV on V)", "before_relaxation": {"source": "a measured one from the Crystallography Open Database", "space_group": "Fm-3m", "cell": {"a": 10.35}, "sites": [["Cs", "8c", 0.25, 0.25, 0.25], ["Na", "4a", 0, 0, 0], ["V", "4b", 0.5, 0.5, 0.5], ["Cl", "24e", 0.2687, 0, 0]]}}, "notes_on_the_results": {"notes": ["Another state ties with parallel spins, which are shown by convention.", "Through its 6 Cl, Na shares corners with 6 V. Through its 6 Cl, V shares corners with 6 Na. That count leaves out Cs.", "The relaxed crystal is itself among the listed phases, and the Materials Project or the COD lists a sample in its space group.", "The magnetic order is undecided, since the lowest states are too close to rank with confidence. The spins lie 7.3 Å or more apart and hardly couple, so they would be paramagnetic at all but the lowest temperatures.", "The gap depends on the order: in r²SCAN+U+rVV10 and on the same k-points, another state, with opposed spins and no net moment, has a gap that is 0.11 eV wider.", "Occupations of the d shells' natural orbitals, out of 1 for each spin, with U = 1 eV on V: V, majority 0.99 × 2, 0.28 × 2, 0.13 and minority 0.23 × 2, 0.09, 0.07 × 2.", "The electrons with a U may settle in several states, and this is the lowest that a search found in this cell. The orbitals with a U have less symmetry than the starting structure, and the atoms were free to follow.", "The band gap is indirect, from X to Γ. Both edges of the gap belong to the majority spin. The least direct gap within one spin lies at X."]}, "run_times": {"relaxation_and_ground_state": ["r²SCAN+U+rVV10 single point (10 atoms, 3×3×3 k-mesh, spin-polarised): 16 s on 4 vCPUs (AMD EPYC).", "r²SCAN+U+rVV10 search for the lowest filling of the orbitals, 2 runs (10 atoms, 2×2×2 k-mesh, spin-polarised, light settings): 13 to 79 s each on 4 vCPUs (AMD EPYC).", "r²SCAN+U+rVV10 single point, 8 runs (10 atoms): from 8 s (3×3×3 k-mesh, spin-polarised) to 9 s (3×3×3 k-mesh, spin-polarised, light settings) on 4 vCPUs (AMD EPYC), summing to 69 s.", "r²SCAN+U+rVV10 single point, 2 runs (20 atoms, 32 k-points, spin-polarised, light settings): 7 to 9 s each on 16 vCPUs (AMD EPYC).", "r²SCAN+U+rVV10 relaxation (10 atoms, 3×3×3 k-mesh, spin-polarised, 5 steps): 15 s on 4 vCPUs (AMD EPYC).", "r²SCAN+U+rVV10 relaxation, 4 runs (spin-polarised): from 8 s (10 atoms, 5×5×5 k-mesh, 2 steps) to 19 s (20 atoms, 108 k-points, 2 steps) on 16 vCPUs (AMD EPYC), summing to 45 s.", "r²SCAN+U+rVV10 single point with band energies, 2 runs (10 atoms, 6×6×6 k-mesh, spin-polarised): 8 s (bands at 32 k-points) and 10 s (bands at 8 k-points) on 16 vCPUs (AMD EPYC).", "Together these used 34 vCPU-minutes."]}}